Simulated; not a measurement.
{"formula": "Zr6TiSb2", "space_group": "P-62m", "property": "Mössbauer parameters", "of": {"nucleus": "121Sb"}, "method": {"name": "r²SCAN", "program": "dft", "known_error": "In our tests its isomer shifts missed 16 measured ones by 0.5 mm/s on average, and its quadrupole couplings missed 83 measured ones of various elements, three of them Sb's, by 10% in the median."}, "notes": ["The parameters are for atoms at rest. Velocities are for the γ ray of 37.13 keV. The coupling is eQVzz, for the ground level's tabulated quadrupole moment Q of −543 mb (Stone, IAEA, INDC(NDS)-0833, 2021).", "The isomer shift is against InSb, from the density at the nucleus by a straight line that is fitted to the measured shifts of 16 sites. In our tests that line put InSb itself at +0.47 mm/s, and not at zero. How well it ranks similar crystals hasn't been tested.", "Spin–orbit coupling is left out, which can move the gradients at and beside Sb. In our tests it moved some heavy elements' by next to nothing, and Bi's in Bi₂Se₃ by over half."], "structure": {"cell": {"a": 7.726, "c": 3.898}, "sites": [["Zr", "3f", 0.4035, 0, 0], ["Zr", "3g", 0.7557, 0, 0.5], ["Ti", "1a", 0, 0, 0], ["Sb", "2d", "1/3", "2/3", 0.5]], "relaxed_in": "r²SCAN", "starting_structure": "a calculated one from the Open Quantum Materials Database"}, "values": {"sites": {"Sb": {"isomer_shift_mm_per_s": 2.12, "quadrupole_coupling_mm_per_s": -1.28, "Vzz_1e21_V_per_m2": 2.92, "asymmetry": 0, "Vzz_axis": "along c"}}}, "ground_state": {"method": "r²SCAN", "program": "dft", "energy_above_hull_meV_per_atom": 26, "magnetic_order": "none"}, "notes_on_the_results": {"notes": ["By Löwdin's projections, Sb's valence shell holds 1.49 s and 3.82 p electrons, of which the p orbital along the axis of Vzz holds 1.26 electrons, and the two across it 1.28 each on average. These counts move charge from anions to cations, so they compare only between sites with like neighbours, and to about 0.03 electron. In our tests an imbalance of under 0.2 electron followed the gradient poorly. In a few test crystals an s electron was worth about −19 mm/s of shift, and a p electron +1."]}, "run_times": {"this_property": ["r²SCAN single point with electric field gradients (9 atoms, 2,541 k-points): 21 s on 16 vCPUs (AMD EPYC).", "r²SCAN single point with electric field gradients (9 atoms, 1,296 k-points): 43 s on 4 vCPUs (AMD EPYC).", "r²SCAN single point (9 atoms, 637 k-points): 33 s on 4 vCPUs (AMD EPYC).", "Together these used 11 vCPU-minutes."]}}